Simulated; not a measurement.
{"formula": "Ag3TcCl8", "space_group": "C222", "property": "relaxed structure and formation energy", "method": {"name": "r²SCAN+rVV10", "program": "dft"}, "notes": ["The hull is built from a list of measured and predicted phases of these elements, in the same method. Most of those were relaxed by a learned potential and then loosely by DFT, which in a few left the potential's cell as it was.", "In our tests the cohesive energies of 22 transition metals missed by 0.4 eV per atom on average, and a compound carries its elements' errors in proportion.", "The density takes Tc's mass number as 98.", "The states at the Fermi level are averaged over about 0.1 eV.", "A label such as Ag1 counts that element's sites, in the structure's order.", "The formation energy is relative to fcc Ag, hcp Tc and Cl₂ molecules.", "Our list of phases has no other structure of this formula, so none was compared.", "Technetium has no stable isotope, so this crystal is radioactive.", "Without a U, r²SCAN+rVV10 can turn an insulating oxide or halide with moments into a metal.", "r²SCAN+rVV10 can give a metal moments that are too large, or that the real one lacks, and can choose the wrong order."], "caution": "Some of these results are doubtful; see the notes after them.", "structure": {"cell": {"a": 6.973, "b": 10.848, "c": 7.713}, "sites": [["Ag", "2a", 0, 0, 0], ["Ag", "4k", 0.25, 0.25, 0.762], ["Tc", "2d", 0, 0, 0.5], ["Cl", "4g", 0, 0.2312, 0], ["Cl", "4h", 0, 0.2197, 0.5], ["Cl", "8l", 0.242, -0.0034, 0.7126]], "relaxed_in": "r²SCAN+rVV10", "before_relaxation": {"source": "a calculated one from the Alexandria database", "space_group": "C222", "cell": {"a": 7.098, "b": 11.636, "c": 7.899}, "sites": [["Ag", "2a", 0, 0, 0], ["Ag", "4k", 0.25, 0.25, 0.7621], ["Tc", "2d", 0, 0, 0.5], ["Cl", "4g", 0, 0.212, 0], ["Cl", "4h", 0, 0.2052, 0.5], ["Cl", "8l", 0.2356, 0.0051, 0.71]]}}, "values": {"formation_energy_eV_per_atom": -0.804, "energy_above_hull_meV_per_atom": 22, "cohesive_energy_eV_per_atom": 3.02, "band_gap_eV": 0.0, "states_at_fermi_level_per_eV_per_atom": 0.48, "unenhanced_sommerfeld_coefficient_mJ_per_K2_per_mol_of_atoms": 1.13, "density_g_per_cm3": 4.01, "volume_Å3_per_atom": 24.31, "magnetic_order": "ferromagnetic", "kind_of_order_is_decided_in_this_method": false, "net_moment_μB_per_formula_unit": 2.52, "dimensions_of_bonding": 3, "is_polar": false, "nearest_neighbours_Å": {"Tc–Cl": 2.35, "Ag–Cl": 2.51}, "neighbours": {"Ag1": "6 Cl (2 at 2.51 and 4 at 2.79 Å) [AgCl₆ octahedron, uneven bonds, angles 75 to 105°]", "Ag2": "6 Cl (2 at 2.54, 2 at 2.69 and 2 at 2.78 Å) [AgCl₆ octahedron, angles 76 to 101°]", "Tc": "6 Cl (4 at 2.35 and 2 at 2.38 Å) [TcCl₆ octahedron]", "Cl1": "3 Ag (1 at 2.51 and 2 at 2.54 Å)", "Cl2": "1 Tc at 2.38 Å and 2 Ag at 2.69 Å", "Cl3": "1 Tc at 2.35 Å and 2 Ag at 2.78 and 2.79 Å"}, "shortest_distances_of_other_pairs_Å": {"Ag–Ag": 3.71, "Ag–Tc": 3.81}, "lowest_mixture_of_other_formulas": [{"formula": "Ag2TcCl6", "space_group": "R-3", "share_of_atoms": 0.6, "formation_energy_eV_per_atom": -0.906, "structure_is_by_analogy": true}, {"formula": "Ag3Cl5", "space_group": "C2/m", "share_of_atoms": 0.267, "formation_energy_eV_per_atom": -0.621, "structure_is_by_analogy": true}, {"formula": "AgTcCl6", "space_group": "Pc", "share_of_atoms": 0.133, "formation_energy_eV_per_atom": -0.876, "structure_is_from": "our own calculations"}], "energy_above_that_mixture_meV_per_atom": 22}, "notes_on_the_results": {"notes": ["DFT reaches this structure both by itself and after a learned potential has taken the relaxation's first steps. No distortion of lower symmetry was looked for, except any that an order of spins or orbitals brings, so the crystal may be unstable against one.", "Through its 6 Cl, Ag1 shares edges with 4 Ag and 2 Tc. Through its 6 Cl, Ag2 shares edges with 2 Ag and 2 Tc, and corners with 4 Ag (Ag–Cl–Ag 166 to 171°). Through its 6 Cl, Tc shares edges with 6 Ag.", "The magnetic order is undecided, since the lowest states are too close to rank with confidence."], "on_the_method": {"known_error": "On compounds with a large volume per atom in our tests, it missed measured formation enthalpies by 0.06 eV per atom and volumes by 1.7% on average. Its competing phases and elements may have used any of our builds. Put on one zero, their energies agreed within 0.13 meV per atom in nine of ten, but about one magnetic run in fifty ended in another state."}}, "run_times": {"relaxation_and_ground_state": ["The learned potential PET-MAD, first guess at the structure, which DFT may not use (12 atoms): 15 s on 4 vCPUs (AMD EPYC).", "r²SCAN+rVV10 single point, 13 runs (12 atoms): from 17 s (60 k-points, light settings) to 41 s (36 k-points, spin-polarised) on 4 vCPUs (Intel Xeon), summing to 6.7 min.", "r²SCAN+rVV10 single point, 18 runs (spin-polarised): from 6 s (12 atoms, 90 k-points, light settings) to 5.3 min (48 atoms, 96 k-points) on 16 vCPUs, summing to 17 min.", "r²SCAN+rVV10 relaxation, 4 runs (spin-polarised): from 12 s (12 atoms, 48 k-points, 2 steps) to 5.7 min (24 atoms, 192 k-points, 5 steps) on 16 vCPUs (Intel Xeon), summing to 6.9 min.", "r²SCAN+rVV10 single point with band energies (12 atoms, 384 k-points, bands at 140 k-points, spin-polarised): 66 s on 16 vCPUs (Intel Xeon).", "Together these used 7.1 vCPU-hours."]}}